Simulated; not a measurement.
{"formula": "C8H8N2", "space_group": "P2_12_12_1", "property": "relaxed structure and formation energy", "method": {"name": "r²SCAN+rVV10", "program": "dft", "known_error": "On molecular and organic crystals with hydrogen in our tests, none with a Hubbard U, it put 14 formation energies 0.1 eV per atom below their measured enthalpies, and made volumes 5% too small, on average. Its competing phases and elements may have used any of our builds. Put on one zero, their energies agreed within 0.13 meV per atom in nine of ten, but about one magnetic run in fifty ended in another state."}, "notes": ["The hull is built from a list of measured and predicted phases of these elements, in the same method. Most of those were relaxed by a learned potential and then loosely by DFT, which in a few left the potential's cell as it was.", "The formation energy leaves out zero-point energy, which matters with so much hydrogen, and in our tests those of compounds rich in N–H bonds lay 0.06 to 0.19 eV per atom below their measured enthalpies.", "The cohesive energy is relative to free atoms, and not to free molecules.", "An organic compound can lie far above the hull and still keep, since its bonds change only over high barriers.", "The groups are judged by their atoms' distances, and leave out bonds to metals.", "A label such as C1 counts that element's sites, in the structure's order.", "The formation energy is relative to graphite, H₂ molecules and N₂ molecules.", "Our list of phases has no other structure of this formula, so none was compared.", "In a crystal of molecules, the gap in r²SCAN+rVV10 was typically 35 to 45% narrower than by G₀W₀ in our tests."], "values": {"formation_energy_eV_per_atom": -0.018, "energy_above_hull_meV_per_atom": 180, "cohesive_energy_eV_per_atom": 5.02, "band_gap_eV": 3.14, "gap_is_direct": true, "least_direct_gap_eV": 3.14, "density_g_per_cm3": 1.37, "volume_Å3_per_atom": 8.89, "magnetic_order": "none", "covalent_groups_of_non_metals_per_formula_unit": {"C8H8N2": 1}, "dimensions_of_bonding": 0, "is_polar": false, "nearest_neighbours_Å": {"H–N": 1.03, "C–H": 1.08, "C–N": 1.32, "C–C": 1.38}, "neighbours": {"C1, C5 and C7": "1 H at 1.08 to 1.09 Å and 2 C at 1.38 to 1.41 Å (C–C–C 118 to 123°)", "C2 and C4": "3 C at 1.39 to 1.50 Å", "C3": "1 H at 1.08 Å, 1 N at 1.32 Å and 1 C at 1.42 Å (N–C–C 111°)", "C6": "3 H at 1.09 Å and 1 C at 1.50 Å", "C8": "1 N at 1.36 Å and 2 C at 1.40 and 1.42 Å", "H1, H2, H3, H4, H5, H7 and H8": "1 C at 1.08 to 1.09 Å", "H6": "1 N at 1.03 Å, facing 1 N at 1.85 Å (N–H···N 167°)", "N1": "1 C at 1.32 Å and 1 N at 1.35 Å (C–N–N 107°)", "N2": "1 H at 1.03 Å, 1 N at 1.35 Å and 1 C at 1.36 Å (N–N–C 111°)"}, "lowest_mixture_of_other_formulas": [{"formula": "NH3", "space_group": "P2_13", "share_of_atoms": 0.444, "formation_energy_eV_per_atom": -0.365, "structure_is_from": "the Materials Project"}, {"formula": "C", "share_of_atoms": 0.417}, {"formula": "CH4", "space_group": "I-43m", "share_of_atoms": 0.139, "formation_energy_eV_per_atom": -0.258, "structure_is_from": "the Materials Project"}], "energy_above_that_mixture_meV_per_atom": 180}, "structure": {"cell": {"a": 5.156, "b": 10.479, "c": 11.849}, "sites": [["C", "4a", -0.0037, 0.0328, 0.1587], ["C", "4a", 0.0135, 0.0632, 0.2723], ["C", "4a", 0.0546, 0.2213, 0.7149], ["C", "4a", 0.1112, 0.8009, 0.7209], ["C", "4a", 0.1325, 0.8357, 0.607], ["C", "4a", 0.1618, 0.5065, 0.1404], ["C", "4a", 0.1699, 0.0819, 0.0775], ["C", "4a", 0.2126, 0.1487, 0.3009], ["H", "4a", -0.0016, 0.7985, 0.5447], ["H", "4a", 0.093, 0.4122, 0.1143], ["H", "4a", 0.1567, 0.4684, 0.3684], ["H", "4a", 0.1464, 0.0531, -0.0098], ["H", "4a", 0.2183, 0.1645, 0.7417], ["H", "4a", 0.1831, 0.1935, 0.4787], ["H", "4a", 0.1435, 0.5066, 0.6745], ["H", "4a", 0.1739, 0.5658, 0.0649], ["N", "4a", 0.0133, 0.722, 0.8929], ["N", "4a", 0.2185, 0.8019, 0.9028]], "relaxed_in": "r²SCAN+rVV10", "before_relaxation": {"source": "a measured one from the Crystallography Open Database", "space_group": "P2_12_12_1", "cell": {"a": 5.233, "b": 11.146, "c": 12.001}, "sites": [["C", "4a", 0.0004, 0.0353, 0.1644], ["C", "4a", 0.0125, 0.0662, 0.2753], ["C", "4a", 0.0301, 0.2225, 0.7132], ["C", "4a", 0.1297, 0.8003, 0.7239], ["C", "4a", 0.1466, 0.8358, 0.6108], ["C", "4a", 0.1589, 0.5136, 0.1378], ["C", "4a", 0.1673, 0.0835, 0.084], ["C", "4a", 0.2013, 0.1507, 0.3021], ["H", "4a", 0.0357, 0.8055, 0.5572], ["H", "4a", 0.0667, 0.4544, 0.0959], ["H", "4a", 0.1229, 0.4805, 0.3584], ["H", "4a", 0.15, 0.0596, 0.0102], ["H", "4a", 0.1642, 0.178, 0.7429], ["H", "4a", 0.188, 0.185, 0.4638], ["H", "4a", 0.1964, 0.5233, 0.673], ["H", "4a", 0.2165, 0.5759, 0.0886], ["N", "4a", 0.0367, 0.7216, 0.8929], ["N", "4a", 0.2352, 0.7992, 0.9022]]}}, "measured": ["Measured at 295 K: a = 5.233 Å, b = 11.146 Å and c = 12.001 Å (Foces-Foces, Acta Crystallographica E, 2005; COD 2205115). The relaxed volume is 8.5% smaller. In the measured cell, the relaxed fractional coordinates put every atom but H within 0.14 Å of its measured place, and every H within 0.54 Å. A measured place of H is often rough, above all where it was found with X-rays, which hardly see H and put it too near the atom that it is bonded to."], "notes_on_the_results": {"notes": ["DFT reaches this structure both by itself and after a learned potential has taken the relaxation's first steps. No distortion of lower symmetry was looked for, except any that an order of spins or orbitals brings, so the crystal may be unstable against one.", "Its volume ends 9% smaller than in the measured structure from which it began. The calculation leaves out thermal and zero-point expansion.", "The strongest bonds, judged by their lengths, form separate C₈H₈N₂ groups, and the shortest contact between those is H–N at 1.85 Å. Between atoms other than H it is N–N at 2.87 Å.", "No moments survive from a start with parallel spins.", "The band gap is direct, at Γ."]}, "run_times": {"relaxation_and_ground_state": ["The learned potential PET-MAD, first guess at the structure, which DFT may not use (72 atoms): 36 s on 4 vCPUs (AMD EPYC).", "r²SCAN+rVV10 single point, 2 runs (72 atoms, 12 k-points, spin-polarised): 18 to 20 s each on 16 vCPUs.", "r²SCAN+rVV10 relaxation, 5 runs (72 atoms): from 15 s (12 k-points, 5 steps) to 42 s (16 k-points, 2 steps) on 16 vCPUs, summing to 2.2 min.", "r²SCAN+rVV10 single point with band energies, 2 runs (72 atoms, 16 k-points): 9 s (bands at 4 k-points) and 28 s (bands at 51 k-points) on 16 vCPUs (AMD EPYC).", "Together these used 58 vCPU-minutes."]}}